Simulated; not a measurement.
{"formula": "BaCa2CdCl8", "space_group": "P2/m", "property": "refractive index and optical absorption", "method": {"name": "r²SCAN+rVV10 by independent particles, moved to HSE06's gap, without excitons, local fields, phonons or spin–orbit coupling", "program": "dft", "known_error": "In our tests on 54 crystals with direct gaps over 1.2 eV, it missed the refractive index measured below the gap by 3% on average, while Abbe numbers were about a quarter too high, and absorption near the edge was often only half the measured."}, "notes": ["The onsets rest on HSE06's gap, which is too narrow in such halides, and leave out excitons, which lower a real edge and so take back part of that error. In our tests on five, that gap lay from 1.5 eV under the measured edge of absorption to 0.3 above it.", "The remaining notes are on the crystal's structure and ground state.", "The gap of a halide in r²SCAN+rVV10 is typically 25 to 35% too narrow, by our tests."], "values": {"refractive_index_at_long_wavelengths": 1.71, "electronic_permittivity": 2.91, "refractive_index_at_589_nm": 1.73, "refractive_index_at_589_nm_by_polarisation": {"at 29° from c": 1.72, "at 30° from a": 1.73, "along b": 1.75}, "birefringence_at_long_wavelengths": 0.025, "birefringence_at_589_nm": 0.026, "abbe_number": 42, "onset_of_direct_absorption_at_1_per_μm_eV": 5.69, "onset_above_band_gap_eV": 0.15, "onset_of_direct_absorption_at_10_per_μm_eV": 6.18, "direct_absorption_at_589_nm_per_μm": 0, "efficiency_of_an_ideal_solar_cell_0.5_μm_thick_by_direct_absorption_percent": 0.0}, "structure": {"cell": {"a": 6.304, "b": 8.474, "c": 6.448, "beta": 90.72}, "sites": [["Ba", "1a", 0, 0, 0], ["Ca", "2l", 0.5, 0.2626, 0.5], ["Cd", "1b", 0, 0.5, 0], ["Cl", "2m", 0.2691, 0, 0.6181], ["Cl", "2n", 0.2531, 0.5, 0.6616], ["Cl", "4o", 0.2495, 0.2821, 0.154]], "relaxed_in": "r²SCAN+rVV10", "starting_structure": "a calculated one from the Alexandria database"}, "ground_state": {"method": "r²SCAN+rVV10", "program": "dft", "energy_above_hull_meV_per_atom": 67, "magnetic_order": "none"}, "notes_on_the_results": {"notes": ["Every transition is moved up by 0.85 eV, which makes the least direct gap 5.56 eV, as in HSE06. That is also its band gap, to within 0.02 eV.", "The transition across r²SCAN+rVV10's least direct gap, at Γ, is weak: its Kane energy 2|p|²/m is 0.72 eV, as a mean over polarisations. The first transition at that point whose mean Kane energy is 1 eV or more lies 0.12 eV higher.", "Some polarisation reaches 1 per μm at 5.58 eV, and at 5.98 eV all of them do, a spread of 0.39 eV. The first polarisation lies at 26° from c and the last along b, 90° apart.", "Up to 13 eV, the mean ε₂, smoothed by 0.1 eV, has peaks of 0.79 at 6.4 eV, 4.9 at 8.2 eV, 4.4 at 9.6 eV and 2.8 at 12.1 eV."]}, "run_times": {"this_property": ["HSE06 single point with band energies (12 atoms, 20 k-points, bands at 10 k-points): 33 s on 16 vCPUs (Intel Xeon).", "r²SCAN+rVV10 single point with independent-particle optics (12 atoms, 60 k-points, 130 bands, k·p interpolation between the k-points): 95 s on 4 vCPUs (Intel Xeon).", "r²SCAN+rVV10 single point with independent-particle optics (12 atoms, 60 k-points, 1 k-point for the optics, 49 empty bands): 73 s on 4 vCPUs (Intel Xeon).", "Together these used 20 vCPU-minutes."]}}